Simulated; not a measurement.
{"formula": "K4HCl2F", "space_group": "P2/m", "property": "spin–orbit splittings at the band edges", "method": {"name": "r²SCAN with spin–orbit coupling", "program": "dft", "known_error": "In our tests on 11 semiconductors with no atom heavier than tellurium, r²SCAN's split-off energies were typically 5% under the measured ones (in Carrier and Wei, arXiv:cond-mat/0403409), while its gaps are usually too narrow, and its spin splittings have had only one test against measurement (Sakano et al., arXiv:1205.3005)."}, "notes": ["The bands, and so the gap, were made self-consistent with spin–orbit coupling, with no atom moved.", "The crystal has an inversion, which with time reversal keeps every level twofold, so no band's spins are split.", "Coordinates of k are in the reciprocal axes of the conventional cell.", "The remaining notes are on the crystal's structure and ground state.", "The gap in r²SCAN+rVV10 is typically 20 to 30% too narrow, by our tests."], "values": {"r²SCAN_gap_without_the_coupling_eV": 4.68, "r²SCAN_gap_with_the_coupling_eV": 4.68, "valence_top_at": "zone-boundary point k = (0.5, 0.5, 0)", "conduction_bottom_at": "zone-boundary point k = (0.5, 0, 0)", "valence_spin_splitting_meV": 0, "valence_spin_splitting_coefficient_α_eV_Å": 0, "conduction_spin_splitting_meV": 0, "conduction_spin_splitting_coefficient_α_eV_Å": 0}, "structure": {"cell": {"a": 7.127, "b": 4.118, "c": 7.194, "beta": 109.26}, "sites": [["K", "2m", 0.2679, 0, 0.7853], ["K", "2n", 0.2464, 0.5, 0.2178], ["H", "1a", 0, 0, 0], ["Cl", "1f", 0, 0.5, 0.5], ["Cl", "1g", 0.5, 0, 0.5], ["F", "1e", 0.5, 0.5, 0]], "relaxed_in": "r²SCAN+rVV10", "starting_structure": "a calculated one from the Alexandria database"}, "ground_state": {"method": "r²SCAN+rVV10", "program": "dft", "energy_above_hull_meV_per_atom": 32, "magnetic_order": "none"}, "notes_on_the_results": {"notes": ["Without the coupling, neither edge is a threefold level that lies clear of the other bands, so no split-off energy is given."]}, "run_times": {"this_property": ["r²SCAN single point, 2 runs (8 atoms): 6 s (54 k-points) and 18 s (210 k-points) on 4 vCPUs (Intel Xeon).", "r²SCAN single point with band energies, 2 runs (8 atoms, 54 k-points): 12 s (bands at 115 k-points) and 16 s (bands at 33 k-points) on 4 vCPUs (Intel Xeon).", "r²SCAN+SOC single point with band energies (8 atoms, 54 k-points, with a search for the band edges over many further k-points): 17 s on 16 vCPUs (Intel Xeon).", "Together these used 8.0 vCPU-minutes."]}}